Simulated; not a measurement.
{"formula": "GaN", "crystal": "GaN", "space_group": "P6_3mc", "property": "how much a point defect lowers the lattice thermal conductivity", "of": {"defect": "H between the atoms", "charge": -1, "unpaired_electrons": 0, "masses_amu": {"H": 1.0}, "1e20_per_cm3_as_percent_of_the_atoms": 0.11}, "series": ["Defects between the atoms in GaN, at a charge of −1, as scatterers of heat", "H between the atoms in GaN, at each charge, as a scatterer of heat", "H between the atoms in different crystals, at a charge of −1, as a scatterer of heat"], "method": {"programs": "VASP 6.6.1 for the forces, phono3py 4.13 for three-phonon scattering and the Boltzmann equation, FourPhonon 1.3 for four-phonon scattering, and our own scripts for the sum over the three lowest branches, isotope scattering (by Tamura's formula), relaxations, force constants and T-matrix", "steps": ["The defect's spin and starting structure were taken from a separate search of ours in VASP, among several structures. By that search's energies in r²SCAN, set against HSE06's band edges, this is its stable charge for Fermi levels from 2.75 to 3.21 eV above the valence-band top, in a gap of 3.21 eV.", "It was relaxed in r²SCAN in supercells of 72 and 192 sites, and from r²SCAN's structure in HSE06 and in PBEsol in 72, each at that method's own lattice constants, in a uniform background charge. Since one k-point can distort a defect in the small supercell, r²SCAN relaxed it there with 3 symmetric ones, and the force that one alone then leaves was taken out of the other two methods' relaxations. Its distances and stretching constants are given for the large supercell in r²SCAN, and for the small one in the other two.", "In each of those, force constants were calculated for the guest and its first neighbours, and for any far-moved or spin-bearing atoms and their neighbours, by moves of ±0.02 Å, with symmetry used for equivalent atoms. In r²SCAN's small supercell that was done for the nearest 13 atoms, out to about the second neighbours, and every method takes the outer ones' part from there. HSE06 and PBEsol take the change from the small supercell to the large one from r²SCAN. Further out, to about 9 Å, the change in the force constants comes from the defect's strain and the pure crystal's third-order constants.", "Each phonon's rate of scattering is the T-matrix's, which holds to all orders for one defect in an endless crystal (after Mingo and others, 2010). It's averaged over the defect's orientations, multiplied by the concentration, and added to the phonon's other rates. A rate that is given for a frequency is a weighted mean over the phonons within about 12% of it, each scaled to it as the fourth power (or within about 20% and as the square, for the pure crystal's). So near a sharp resonance it can be far from the rate at that very frequency. Mass and bonds interfere, so their separate parts don't add up to the whole. A resonance here is a frequency at which one scattering channel's phase shift rises through an odd multiple of π/2, where that channel scatters as strongly as it can. It may be sharp or very broad, and is counted only if the shift goes on by at least 0.1π before it falls back. The shifts are found with the crystal's spectrum smoothed over about 0.2% of its highest frequency, so a resonance that needs a sharper feature of that spectrum, such as a flat band's edge, isn't counted. In 200 tests on coarser grids of frequencies and wavevectors, 96% gave the same result within 3%. In the others the lowest resonance moved by up to 60%, or was found on only one grid.", "The pure crystal was relaxed in each method, at 0 K and with no thermal expansion. HSE06's was relaxed in r²SCAN with the hybrid's change in the forces and stress added, as found in a supercell of 72 atoms.", "Its harmonic force constants come from moving each atom by ±0.02 Å, in r²SCAN in a supercell of 192 atoms. HSE06's and PBEsol's are those, plus the method's own difference from r²SCAN in 72 atoms. Each supercell has one k-point, away from Γ, and a cutoff of 420 eV. The dipoles' long-range part has VASP's Born charges in PBEsol, and the electronic permittivity in r²SCAN from our DFT code. It's multiplied by 1.05 in HSE06 and 0.91 in PBEsol, as fitted to their distant force constants.", "Its third- and fourth-order constants were fitted to the forces in small, randomly shaken supercells, in r²SCAN and in PBEsol. HSE06 has no fit of its own. It takes r²SCAN's, with the third order multiplied by 0.99, the ratio of the two methods' cubic forces in one shaken supercell.", "The conductivity is the lattice's alone, with three-phonon, four-phonon and natural isotope scattering, and is a mean over directions unless one is named. Relaxation times were summed over a mesh of 10,935 wavevectors, except in the three lowest branches, which our own script summed over 6,000 distinct ones that crowd towards Γ. There the three- and four-phonon rates are interpolated, with the three-phonon ones near Γ calculated on meshes two and four times as fine. For longer waves than were calculated, both are taken to fall as the square of the frequency. What the full solution of the Boltzmann equation adds to the relaxation times' result was taken from a mesh of 2,025 wavevectors, and the tunnelling between branches was added."], "known_error": "This method missed our pass mark against measurements at 300 K. For 11 impurities that give few free carriers, r²SCAN's added thermal resistivity is typically off by a factor of 1.6, either way, where the mark was 1.5. The worst three are off by 2.5 to 3, and the conductivity itself typically by 22%. Of 21 pairs of their samples that differ clearly, 15 are in the right order. A twelfth impurity gave no result. No interstitial is in that check. It's much worse for dopants that give free carriers. For five in Si, 3C-SiC and GaN, the measured added resistivity is typically four times r²SCAN's, and can be far more, probably because the carriers' own scattering is left out. So these values aren't those of a crystal with that many free carriers. The change in the force constants is cut off beyond the nearest atoms, in every method alike. Against r²SCAN's own forces for a frozen sound wave, on ten dopants, that put the bonds' part of the scattering off by about 10% in the middle of the acoustic band, and by a typical factor of 1.5 (2.7 at worst) at the lowest frequencies tested, either way. Against published calculations of 12 defects, r²SCAN's added resistivity is within 40% for nine. For three shallow dopants it's about two to four times smaller than theirs, which we haven't explained."}, "results": {"r²SCAN": {"mean_conductivity_at_300_K_without_free_carriers_W_per_m_K": {"pure": 236, "1e17 per cm³": 236, "1e18 per cm³": 235, "1e19 per cm³": 221, "1e20 per cm³": 155, "1e21 per cm³": 62.8}, "defects_per_cm3_that_lower_it_by": {"a tenth": 1.7e+19, "half": 2.3e+20}, "with_1e20_defects_per_cm3": {"fall_at_300_K_percent": 34, "added_thermal_resistivity_at_300_K_m_K_per_kW": 2.2, "conductivity_at_300_K_with_part_of_the_scattering_W_per_m_K": {"the change of the bonds alone, as if the guest had no mass": 155}, "other_conductivities_W_per_m_K": {"across c, at 300 K": {"pure": 234, "with_defects": 150}, "along c, at 300 K": {"pure": 241, "with_defects": 164}, "at 200 K": {"pure": 388, "with_defects": 229}, "at 400 K": {"pure": 169, "with_defects": 119}, "at 600 K": {"pure": 106, "with_defects": 81.7}, "with boundaries that limit free paths to 20 nm, at 300 K": {"pure": 21.3, "with_defects": 18.1}, "with boundaries that limit free paths to 100 nm, at 300 K": {"pure": 61.5, "with_defects": 44.3}, "with boundaries that limit free paths to 1000 nm, at 300 K": {"pure": 147, "with_defects": 92.1}}, "below_which_half_of_the_heat_is_carried_by_relaxation_times_at_300_K": {"frequency_THz": {"pure": 3.5}, "free_path_nm": {"pure": 350}}, "mean_scattering_rates_of_phonons_at_300_K_per_ns": {"1 THz": {"by_the_defects": 0.062, "by_their_bonds_alone": 0.062, "in_the_pure_crystal": 1.3}, "1.5 THz": {"by_the_defects": 0.32, "by_their_bonds_alone": 0.31, "in_the_pure_crystal": 2.2}, "2 THz": {"by_the_defects": 1.0, "by_their_bonds_alone": 1.0, "in_the_pure_crystal": 3.9}, "3 THz": {"by_the_defects": 7.3, "by_their_bonds_alone": 7.3, "in_the_pure_crystal": 12}, "4 THz": {"by_the_defects": 56, "by_their_bonds_alone": 56, "in_the_pure_crystal": 30}, "6 THz": {"by_the_defects": 29, "by_their_bonds_alone": 29, "in_the_pure_crystal": 27}}}, "lowest_resonance": "none up to 8 THz, below which over 90% of the pure crystal's heat is carried", "the_guest's_neighbours": [{"to": "3 Ga", "distance_Å": 1.83, "stretching_constant_eV_per_Å2": 1.2}, {"to": "3 N", "distance_Å": 2.32, "stretching_constant_eV_per_Å2": 2.8}, {"to": "3 N", "distance_Å": 2.36, "stretching_constant_eV_per_Å2": 3.3}], "principal_stiffnesses_against_moving_that_atom_alone_eV_per_Å2": {"H": [5.6, 7.5, 7.5]}}, "HSE06": {"mean_conductivity_at_300_K_without_free_carriers_W_per_m_K": {"pure": 234, "1e17 per cm³": 234, "1e18 per cm³": 233, "1e19 per cm³": 220, "1e20 per cm³": 155, "1e21 per cm³": 64.2}, "defects_per_cm3_that_lower_it_by": {"a tenth": 1.7e+19, "half": 2.4e+20}, "with_1e20_defects_per_cm3": {"fall_at_300_K_percent": 34, "added_thermal_resistivity_at_300_K_m_K_per_kW": 2.2, "conductivity_at_300_K_with_part_of_the_scattering_W_per_m_K": {"the change of the bonds alone, as if the guest had no mass": 155}, "other_conductivities_W_per_m_K": {"across c, at 300 K": {"pure": 235, "with_defects": 152}, "along c, at 300 K": {"pure": 234, "with_defects": 160}, "at 200 K": {"pure": 390, "with_defects": 230}, "at 400 K": {"pure": 167, "with_defects": 118}, "at 600 K": {"pure": 104, "with_defects": 80.7}, "with boundaries that limit free paths to 20 nm, at 300 K": {"pure": 21.5, "with_defects": 18.2}, "with boundaries that limit free paths to 100 nm, at 300 K": {"pure": 60.9, "with_defects": 43.7}, "with boundaries that limit free paths to 1000 nm, at 300 K": {"pure": 144, "with_defects": 90.0}}, "below_which_half_of_the_heat_is_carried_by_relaxation_times_at_300_K": {"frequency_THz": {"pure": 3.4}, "free_path_nm": {"pure": 370}}, "mean_scattering_rates_of_phonons_at_300_K_per_ns": {"1 THz": {"by_the_defects": 0.06, "by_their_bonds_alone": 0.06, "in_the_pure_crystal": 1.2}, "1.5 THz": {"by_the_defects": 0.31, "by_their_bonds_alone": 0.31, "in_the_pure_crystal": 2.1}, "2 THz": {"by_the_defects": 0.99, "by_their_bonds_alone": 0.99, "in_the_pure_crystal": 3.9}, "3 THz": {"by_the_defects": 7.3, "by_their_bonds_alone": 7.3, "in_the_pure_crystal": 12}, "4 THz": {"by_the_defects": 58, "by_their_bonds_alone": 58, "in_the_pure_crystal": 30}, "6 THz": {"by_the_defects": 32, "by_their_bonds_alone": 32, "in_the_pure_crystal": 29}}}, "lowest_resonance": "none up to 8 THz, below which over 90% of the pure crystal's heat is carried", "the_guest's_neighbours": [{"to": "3 Ga", "distance_Å": 1.84, "stretching_constant_eV_per_Å2": 1.2}, {"to": "3 N", "distance_Å": 2.31, "stretching_constant_eV_per_Å2": 2.9}, {"to": "3 N", "distance_Å": 2.36, "stretching_constant_eV_per_Å2": 3.3}], "principal_stiffnesses_against_moving_that_atom_alone_eV_per_Å2": {"H": [5.5, 7.6, 7.6]}}, "PBEsol": {"mean_conductivity_at_300_K_without_free_carriers_W_per_m_K": {"pure": 221, "1e17 per cm³": 221, "1e18 per cm³": 219, "1e19 per cm³": 208, "1e20 per cm³": 147, "1e21 per cm³": 60.6}, "defects_per_cm3_that_lower_it_by": {"a tenth": 1.8e+19, "half": 2.5e+20}, "with_1e20_defects_per_cm3": {"fall_at_300_K_percent": 33, "added_thermal_resistivity_at_300_K_m_K_per_kW": 2.3, "conductivity_at_300_K_with_part_of_the_scattering_W_per_m_K": {"the change of the bonds alone, as if the guest had no mass": 147}, "other_conductivities_W_per_m_K": {"across c, at 300 K": {"pure": 220, "with_defects": 144}, "along c, at 300 K": {"pure": 223, "with_defects": 154}, "at 200 K": {"pure": 367, "with_defects": 220}, "at 400 K": {"pure": 157, "with_defects": 112}, "at 600 K": {"pure": 97.0, "with_defects": 76.3}, "with boundaries that limit free paths to 20 nm, at 300 K": {"pure": 20.6, "with_defects": 17.6}, "with boundaries that limit free paths to 100 nm, at 300 K": {"pure": 58.6, "with_defects": 42.7}, "with boundaries that limit free paths to 1000 nm, at 300 K": {"pure": 138, "with_defects": 88.0}}, "below_which_half_of_the_heat_is_carried_by_relaxation_times_at_300_K": {"frequency_THz": {"pure": 3.4}, "free_path_nm": {"pure": 350}}, "mean_scattering_rates_of_phonons_at_300_K_per_ns": {"1 THz": {"by_the_defects": 0.069, "by_their_bonds_alone": 0.069, "in_the_pure_crystal": 1.3}, "1.5 THz": {"by_the_defects": 0.35, "by_their_bonds_alone": 0.35, "in_the_pure_crystal": 2.4}, "2 THz": {"by_the_defects": 1.1, "by_their_bonds_alone": 1.1, "in_the_pure_crystal": 4.1}, "3 THz": {"by_the_defects": 8.8, "by_their_bonds_alone": 8.8, "in_the_pure_crystal": 13}, "4 THz": {"by_the_defects": 53, "by_their_bonds_alone": 52, "in_the_pure_crystal": 33}, "6 THz": {"by_the_defects": 25, "by_their_bonds_alone": 25, "in_the_pure_crystal": 29}}}, "lowest_resonance": "none up to 7.8 THz, below which over 90% of the pure crystal's heat is carried", "the_guest's_neighbours": [{"to": "3 Ga", "distance_Å": 1.84, "stretching_constant_eV_per_Å2": 1.2}, {"to": "3 N", "distance_Å": 2.3, "stretching_constant_eV_per_Å2": 2.6}, {"to": "3 N", "distance_Å": 2.37, "stretching_constant_eV_per_Å2": 2.9}], "principal_stiffnesses_against_moving_that_atom_alone_eV_per_Å2": {"H": [5.1, 6.9, 6.9]}}}, "agreement": "At 300 K, 1e20 of these defects per cm³ lower the mean conductivity by 34% in r²SCAN, 34% in HSE06 and 33% in PBEsol. So the methods agree closely on the added resistivity, whose largest value is 1.03 times the smallest. None of them has a resonance in the range that was searched.", "structure": {"host": {"cell_in_Å": {"r²SCAN": {"a": 3.189, "c": 5.193}, "HSE06": {"a": 3.184, "c": 5.18}, "PBEsol": {"a": 3.181, "c": 5.182}}, "sites_in_r²SCAN": [["Ga", "2b", 0.3333, 0.6667, 0.0], ["N", "2b", 0.3333, 0.6667, 0.3768]], "starting_structure": "a calculated one from the Materials Project"}, "the_guest's_place_in_r²SCAN_as_fractions_of_the_cell": [0.999, 0.0, 0.627], "nearby_atoms_in_r²SCAN_in_Å_from_the_guest_with_x_along_a_and_y_in_the_plane_of_a_and_b": [["H", 0.0, 0.0, 0.0], ["Ga", 0.0, -1.71, -0.62], ["Ga", -1.49, 0.86, -0.63], ["Ga", 1.49, 0.86, -0.63], ["N", 0.0, -1.89, 1.36], ["N", -1.63, 0.95, 1.36], ["N", 1.64, 0.95, 1.35], ["N", -1.67, -0.96, -1.37], ["N", 1.67, -0.96, -1.37], ["N", 0.0, 1.93, -1.37], ["Ga", -1.58, -0.91, 1.94], ["Ga", 1.59, -0.91, 1.94], ["Ga", 0.0, 1.83, 1.94]]}, "notes": {"on all the methods": ["These values are for this defect alone, spread at random, with no clusters or precipitates. The higher concentrations may be far more than the crystal can dissolve.", "A charged defect comes with free carriers or with other defects that balance its charge, and their own scattering is left out, as is any heat that carriers conduct. For a shallow dopant, the free carriers can scatter more than the dopant does.", "The charge's pull on the ions is included only within the supercell. In 16 tests in r²SCAN, carrying it on to 11 Å by Coulomb's law typically raised the added resistivity by about 10% (from −4 to +21%), so it's probably a little low here, unless other charges screen that pull. The rates at the lowest frequencies typically rose by half, and at most nearly threefold, while some others fell. In 56 more tests it moved the lowest resonance by over 10% in about a tenth, and at most by a factor of two.", "Spin–orbit coupling is left out.", "In r²SCAN, the added resistivity at 1e20 per cm³ changes by 1.4% without the finest mesh of wavevectors, by relaxation times, and by 0.66% if the second neighbours' own force constants come from the strain alone.", "The pure crystal's own force constants and scattering rates were calculated once beforehand, in 599 core-hours, which the runs below leave out.", "VASP prints its BRMIX warning once in a charged cell's first, rough run, since that starts from neutral atoms' density. That one is harmless."]}, "run_times": ["r²SCAN relaxation in VASP, 2 runs (73 to 193 atoms): 596 to 3,250 s each on 32 vCPUs (AMD EPYC, Intel Xeon).", "r²SCAN relaxation in VASP (73 atoms): 149 s on 16 vCPUs (Intel Xeon).", "r²SCAN force constants in VASP, 2 runs (73 atoms): 683 to 2,180 s each on 16 vCPUs (AMD EPYC).", "the change in the force constants, and the supercell's stability, 4 runs: 2 s each on 4 vCPUs (AMD EPYC, Intel Xeon).", "r²SCAN force constants in VASP, 4 runs (193 atoms): 2,079 to 4,758 s each on 32 vCPUs (AMD EPYC, Intel Xeon).", "the T-matrix, and the Boltzmann equation in phono3py, 3 runs: 152 to 382 s each on 16 vCPUs (AMD EPYC, Intel Xeon).", "the scattering's phase shifts, for any resonances, 3 runs: 65 to 89 s each on 16 vCPUs (AMD EPYC, Intel Xeon).", "HSE06 relaxation in VASP (73 atoms): 999 s on 32 vCPUs (Intel Xeon).", "HSE06 force constants in VASP, 4 runs (73 atoms): 1,469 to 2,079 s each on 32 vCPUs (AMD EPYC).", "PBEsol relaxation in VASP (73 atoms): 192 s on 16 vCPUs (AMD EPYC).", "PBEsol force constants in VASP (73 atoms): 1,179 s on 16 vCPUs (AMD EPYC)."]}